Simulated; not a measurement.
{"formula": "Zr6TiPd", "space_group": "I4/mmm", "property": "magnetic moments under pressure", "method": {"name": "r²SCAN, from cells of slightly less and more volume with the shape and atoms relaxed, at 0 K", "program": "dft", "known_error": "In our tests of r²SCAN on three strongly magnetic metals, the net moment's fall with pressure was within 12% of the measured one in two of them, but three times too small in YFe₂, and in 29 crystals whose d ln m/d ln V was 1 or more, another meta-GGA found no magnetic order in half, and typically differed by a factor of two in the rest."}, "notes": ["The remaining notes are on the crystal's structure and ground state.", "r²SCAN can give a metal moments that are too large, or that the real one lacks, and can choose the wrong order."], "caution": "The crystal's structure or ground state is in some doubt; see the notes after the results.", "structure": {"cell": {"a": 4.714, "c": 15.368}, "sites": [["Zr", "4e", 0, 0, 0.2434], ["Zr", "8g", 0, 0.5, 0.1145], ["Ti", "2a", 0, 0, 0], ["Pd", "2b", 0, 0, 0.5]], "relaxed_in": "r²SCAN", "starting_structure": "a calculated one from the Alexandria database"}, "values": {"log_moment_slope_with_log_volume": 1.23, "hydrostatic_bulk_modulus_GPa": 99.6}, "ground_state": {"method": "r²SCAN", "program": "dft", "energy_above_hull_meV_per_atom": 76, "magnetic_order": "antiferromagnetic", "kind_of_order_is_decided_in_this_method": false}, "notes_on_the_results": {"notes": ["With 2% less and more volume (steps of 0.02 in ln V), and the shape and atoms relaxed, in the same magnetic order, the pressure changes by +2.06 and −1.92 GPa, which is a bulk modulus of 99.6 GPa. Each 1% of volume changes a by 0.25% and c by 0.49%.", "The integral of the spin density's size, which is 0.49 μB per atom, changes by −2.43% when squeezed and by +2.50% when stretched, so d ln m/d ln V is 1.23.", "The remaining notes are on the crystal's structure and ground state.", "The magnetic order is undecided, since the lowest states are too close to rank with confidence."]}, "run_times": {"this_property": ["r²SCAN relaxation in a fixed cell, 5 runs (32 atoms, 128 k-points, spin-polarised): from 70 s (1 step) to 4.6 min (4 steps) on 16 vCPUs, summing to 14 min."]}}